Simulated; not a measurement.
{"formula": "Rb2B12H12", "space_group": "Fm-3", "property": "surface energy and band edges", "of": {"face": "(3 3 1)", "termination": "H (out of BH), with H (out of BH2) at 0.69 Å, BH (out of B2H) at 1.13 Å, H (out of BH) at 1.38 Å, B (out of BH) at 1.54 Å, B (out of B2H) at 1.79 Å, B at 1.94 Å, RbH at 2.09 Å, BH (out of BH2) at 2.31 Å, BH at 2.47 Å, B (out of BH) at 3.01 Å and BH2 at 3.16 Å beneath it as cut"}, "method": {"name": "r²SCAN on a slab, with HSE06 for the band edges that are marked so", "program": "dft", "known_error": "In our tests on ten faces, ionisation energies were on average 0.4 eV off in HSE06 and 0.8 in r²SCAN, and up to 1.1 and 1.7 too low (MgO), and seven faces' affinities 0.3 and 0.4 eV off on average, and up to 0.9 and 1.2; the surface energy is untested."}, "notes": ["The band edges are the crystal's own, and leave out the face's states in the gap.", "The cut isn't flat, but goes round some atoms.", "The cut breaks 14.0 Rb–H (2.98 Å) bonds per nm², for the two new faces together.", "The slab is bare and stoichiometric. A learned potential (PET-OMat) chose its cut and starting positions, from which r²SCAN relaxed it, with its middle held. A reconstruction may have been missed.", "The remaining notes are on the crystal's structure and ground state.", "The gap in r²SCAN is typically 20 to 30% too narrow, by our tests."], "caution": "Some of these results are doubtful; see the notes after them.", "structure": {"cell": {"a": 10.843}, "sites": [["Rb", "8c", 0.25, 0.25, 0.25], ["B", "48h", 0, 0.0816, 0.1326], ["H", "48h", 0, 0.1384, 0.2273]], "relaxed_in": "r²SCAN", "starting_structure": "a calculated one from the Materials Project", "slab": {"atoms": 208, "thickness_A": 19.9, "surface_cell": {"a": 7.67, "b": 17.14, "gamma": 77.1}}}, "values": {"surface_energy_J_per_m2": 0.11, "ionisation_energy_eV": 7.47, "electron_affinity_eV": 1.45, "ionisation_energy_hse06_eV": 7.97, "electron_affinity_hse06_eV": 1.3, "gap_at_face_eV": 5.61, "filled_surface_states_above_valence_top_eV": 0.41, "tensile_surface_stress_averaged_over_directions_N_per_m": 0.1, "outer_atoms_move_out_from_slab_middle_A": {"H": -0.04}}, "ground_state": {"method": "r²SCAN", "program": "dft", "energy_above_hull_meV_per_atom": 0, "magnetic_order": "none"}, "notes_on_the_results": {"notes": ["The face is weakly bound and r²SCAN lacks long-range dispersion forces, so its surface energy may be too low.", "The gap is wider than any in our tests, so the band edges may be off by more than in those."]}, "run_times": {"this_property": ["The learned potential PET-OMat, first guess at the structure, which DFT may not use (26 atoms): 11 s on 4 vCPUs (AMD EPYC).", "The learned potential PET-OMat, screening and relaxations of candidate slabs, 5 runs: from 13 s (at most 128 atoms) to 4.8 min (at most 128 atoms, 4 faces) on 16 vCPUs, summing to 14 min.", "r²SCAN relaxation in a fixed cell, 6 runs (cell with vacuum): from 10 s (78 atoms, 9 k-points, 5 steps) to 90 s (208 atoms, 3 k-points, 6 steps) on 16 vCPUs, summing to 5.0 min.", "r²SCAN single point, 8 runs (cell with vacuum): from 6 s (52 atoms, 9 k-points) to 54 s (208 atoms, 6 k-points) on 16 vCPUs, summing to 3.4 min.", "r²SCAN single point, 4 runs: from 5 s (26 atoms, 36 k-points) to 9 s (52 atoms, 4 k-points, cell with vacuum) on 4 vCPUs (AMD EPYC), summing to 27 s.", "r²SCAN single point with band energies, 3 runs (cell with vacuum): from 12 s (78 atoms, 9 k-points, bands at 8 k-points) to 2.1 min (208 atoms, 6 k-points, bands at 17 k-points) on 16 vCPUs (AMD EPYC), summing to 3.1 min.", "r²SCAN single point with band energies, 2 runs (26 atoms, bands at 1 k-point): 3 s (16 k-points) and 3 s (3×3×3 k-mesh) on 4 vCPUs (AMD EPYC).", "HSE06 single point with band energies (26 atoms, 16 k-points, bands at 2 k-points): 6 s on 16 vCPUs (AMD EPYC).", "HSE06 single point, 3 runs (cell with vacuum): from 28 s (52 atoms, 4 k-points) to 56 s (130 atoms, 2 k-points) on 16 vCPUs, summing to 2.2 min.", "Together these used 7.5 vCPU-hours.", "These runs were for 3 cuts of its faces together."]}}